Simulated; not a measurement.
{"formula": "Ni2CoS4", "space_group": "Imma", "property": "Bader charges", "method": {"name": "r²SCAN, with Bader's analysis of the density", "program": "our DFT code", "known_error": "In our tests on over 100 crystals, our DFT code's and VASP's mean charges of an element differed by 0.01 e in the median, and by about 0.3 e at most, in perchlorates, where our DFT code's match a calculation with all the electrons."}, "notes": ["Sites are numbered by element in the order of the structure's list, and are given only where an element's atoms differ by 0.05 e or more.", "A Bader charge is not an oxidation state: in a salt it's usually smaller, and in an alloy it also counts how the atoms share the space.", "Our own script averages the atoms' charges, and gives any maximum of the density on a bond between two like atoms of a non-metal or metalloid to those atoms.", "Electrons between the atoms, as in an electride, count as an atom's unless the density has a maximum there."], "values": {"mean_charges_e": {"Ni": 0.63, "Co": 0.77, "S": -0.51}, "charges_of_unlike_sites_e": {"Ni1": 0.71, "Ni2": 0.55}, "mean_basin_volumes_Å3": {"Ni": 10.8, "Co": 8.9, "S": 17.9}}, "structure": {"cell": {"a": 6.578, "b": 6.633, "c": 9.339}, "sites": [["Ni", "4a", 0, 0, 0], ["Ni", "4e", 0, 0.25, 0.6257], ["Co", "4c", 0.25, 0.25, 0.25], ["S", "8h", 0, 0.0201, 0.2427], ["S", "8i", 0.235, 0.25, 0.0101]], "relaxed_in": "r²SCAN", "starting_structure": "a calculated one from the Materials Project"}, "ground_state": {"method": "r²SCAN", "program": "our DFT code", "energy_above_hull_meV_per_atom": 0, "magnetic_order": "none"}, "run_times": {"this_property": ["Our DFT code, r²SCAN single point with Bader charges (14 atoms, 432 k-points): 26 s on 16 vCPUs (Intel Xeon)."]}}